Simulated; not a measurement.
{"formula": "Ba4Sb2O9", "space_group": "P6_3/mmc", "property": "infrared spectrum", "method": {"name": "r²SCAN, from the harmonic vibrations at Γ and the Born charges", "program": "dft", "known_error": "In our tests of r²SCAN on 200 measured infrared and Raman lines of 41 crystals, half of the frequencies were within 1.6% and nine in ten within 7%, soft ones worst, but no intensity was compared with a measurement."}, "notes": ["By symmetry, the optical modes are 5A1g + 6E1g + 8E2g, seen in Raman spectra alone; 6A2u + 8E1u, seen in infrared spectra alone; and A1u + 2A2g + 6B1g + 2B1u + B2g + 6B2u + 7E2u, seen in neither.", "Only a few kinds of bond are examined in naming a mode's motion, so it may also stretch others.", "The lines are at their harmonic, transverse frequencies, and a negative one is imaginary. Stability away from Γ wasn't calculated. Intensities are areas, averaged over directions and for a mole of the formula as it's written. A relative one has the largest as 100, and is null where symmetry forbids the line. Brackets give the direction of the field that is absorbed. Only the main shares of the kinetic energy are given.", "The values leave out spin–orbit coupling.", "The remaining notes are on the crystal's structure and ground state.", "A real form can lie above another if it is made at high pressure or temperature. DFT can also misrank two forms, as r²SCAN puts rutile above anatase, and hcp Co above bcc.", "The gap in r²SCAN is typically 20 to 30% too narrow, by our tests."], "caution": "Some of these results are doubtful; see the notes after them.", "values": {"infrared_active_lines": 14, "strongest_line_cm-1": null, "as_calculated_for_the_unstable_structure": {"strongest_line_cm-1": 674, "its_intensity_km_per_mol": 2364, "total_intensity_km_per_mol": 9279, "highest_polar_longitudinal_frequency_cm-1": 751, "lines": [{"frequency_cm-1": -123, "symmetry": "A2g", "relative_intensity": null, "raman_active": false, "kinetic_energy": "O 100%", "motion": "turns Sb₂O₉ groups"}, {"frequency_cm-1": -121, "symmetry": "B1u", "relative_intensity": null, "raman_active": false, "kinetic_energy": "O 100%", "motion": "turns Sb₂O₉ groups"}, {"frequency_cm-1": -57, "symmetry": "B2g", "relative_intensity": null, "raman_active": false, "kinetic_energy": "O 100%", "motion": "bends Sb₂O₉ groups"}, {"frequency_cm-1": -51, "symmetry": "A1u", "relative_intensity": null, "raman_active": false, "kinetic_energy": "O 100%", "motion": "bends Sb₂O₉ groups"}, {"frequency_cm-1": -46, "symmetry": "E1g", "relative_intensity": null, "raman_active": true, "kinetic_energy": "O 81%, Sb 17%", "motion": "turns Sb₂O₉ groups"}, {"frequency_cm-1": -29, "symmetry": "E2u", "relative_intensity": null, "raman_active": false, "kinetic_energy": "O 76%, Sb 17%", "motion": "turns Sb₂O₉ groups"}, {"frequency_cm-1": 40, "symmetry": "E2g", "relative_intensity": null, "raman_active": true, "kinetic_energy": "Ba 56%, Sb 25%, O 19%"}, {"frequency_cm-1": 50, "symmetry": "B1g", "relative_intensity": null, "raman_active": false, "kinetic_energy": "Ba 87%"}, {"frequency_cm-1": 53, "symmetry": "E2u", "relative_intensity": null, "raman_active": false, "kinetic_energy": "Ba 90%"}, {"frequency_cm-1": 64, "symmetry": "E1g", "relative_intensity": null, "raman_active": true, "kinetic_energy": "Ba 93%"}, {"frequency_cm-1": 72, "symmetry": "E1u (⊥ c)", "relative_intensity": 52, "raman_active": false, "kinetic_energy": "Ba 57%, O 30%"}, {"frequency_cm-1": 73, "symmetry": "E2g", "relative_intensity": null, "raman_active": true, "kinetic_energy": "Ba 56%, O 32%"}, {"frequency_cm-1": 81, "symmetry": "A2u (∥ c)", "relative_intensity": 1, "raman_active": false, "kinetic_energy": "Ba 87%"}, {"frequency_cm-1": 89, "symmetry": "B1g", "relative_intensity": null, "raman_active": false, "kinetic_energy": "Ba 99%"}, {"frequency_cm-1": 89, "symmetry": "A2u (∥ c)", "relative_intensity": 4, "raman_active": false, "kinetic_energy": "Ba 70%, Sb 23%"}, {"frequency_cm-1": 91, "symmetry": "A1g", "relative_intensity": null, "raman_active": true, "kinetic_energy": "Ba 98%"}, {"frequency_cm-1": 97, "symmetry": "E1u (⊥ c)", "relative_intensity": 1, "raman_active": false, "kinetic_energy": "Ba 98%"}, {"frequency_cm-1": 97, "symmetry": "B2u", "relative_intensity": null, "raman_active": false, "kinetic_energy": "Ba 99%"}, {"frequency_cm-1": 106, "symmetry": "E2u", "relative_intensity": null, "raman_active": false, "kinetic_energy": "Ba 93%"}, {"frequency_cm-1": 107, "symmetry": "E2g", "relative_intensity": null, "raman_active": true, "kinetic_energy": "Ba 83%"}, {"frequency_cm-1": 118, "symmetry": "E1u (⊥ c)", "relative_intensity": 13, "raman_active": false, "kinetic_energy": "Ba 71%, O 24%"}, {"frequency_cm-1": 124, "symmetry": "B1g", "relative_intensity": null, "raman_active": false, "kinetic_energy": "Sb 76%", "motion": "shifts Sb₂O₉ groups"}, {"frequency_cm-1": 141, "symmetry": "B2u", "relative_intensity": null, "raman_active": false, "kinetic_energy": "Ba 86%"}, {"frequency_cm-1": 154, "symmetry": "E2g", "relative_intensity": null, "raman_active": true, "kinetic_energy": "O 88%", "motion": "bends Sb₂O₉ groups"}, {"frequency_cm-1": 157, "symmetry": "A2u (∥ c)", "relative_intensity": 17, "raman_active": false, "kinetic_energy": "Ba 83%"}, {"frequency_cm-1": 158, "symmetry": "E1u (⊥ c)", "relative_intensity": 8, "raman_active": false, "kinetic_energy": "O 81%", "motion": "bends Sb₂O₉ groups"}, {"frequency_cm-1": 201, "symmetry": "E1g", "relative_intensity": null, "raman_active": true, "kinetic_energy": "Sb 66%, O 32%", "motion": "bends Sb₂O₉ groups"}, {"frequency_cm-1": 204, "symmetry": "E2u", "relative_intensity": null, "raman_active": false, "kinetic_energy": "Sb 61%, O 30%", "motion": "bends Sb₂O₉ groups"}, {"frequency_cm-1": 238, "symmetry": "A2g", "relative_intensity": null, "raman_active": false, "kinetic_energy": "O 100%", "motion": "bends Sb₂O₉ groups"}, {"frequency_cm-1": 238, "symmetry": "B1u", "relative_intensity": null, "raman_active": false, "kinetic_energy": "O 100%", "motion": "bends Sb₂O₉ groups"}, {"frequency_cm-1": 254, "symmetry": "A1g", "relative_intensity": null, "raman_active": true, "kinetic_energy": "Sb 76%, O 24%", "motion": "bends Sb₂O₉ groups"}, {"frequency_cm-1": 262, "symmetry": "E2u", "relative_intensity": null, "raman_active": false, "kinetic_energy": "O 97%", "motion": "bends Sb₂O₉ groups"}, {"frequency_cm-1": 265, "symmetry": "B2u", "relative_intensity": null, "raman_active": false, "kinetic_energy": "Sb 72%, O 16%", "motion": "bends Sb₂O₉ groups"}, {"frequency_cm-1": 272, "symmetry": "E1u (⊥ c)", "relative_intensity": 7, "raman_active": false, "kinetic_energy": "O 91%", "motion": "bends Sb₂O₉ groups"}, {"frequency_cm-1": 273, "symmetry": "E1g", "relative_intensity": null, "raman_active": true, "kinetic_energy": "O 97%", "motion": "bends Sb₂O₉ groups"}, {"frequency_cm-1": 282, "symmetry": "E2g", "relative_intensity": null, "raman_active": true, "kinetic_energy": "O 92%", "motion": "bends Sb₂O₉ groups"}, {"frequency_cm-1": 301, "symmetry": "A2u (∥ c)", "relative_intensity": 46, "raman_active": false, "kinetic_energy": "O 76%, Sb 23%", "motion": "bends Sb₂O₉ groups"}, {"frequency_cm-1": 363, "symmetry": "E2g", "relative_intensity": null, "raman_active": true, "kinetic_energy": "O 68%, Sb 32%", "motion": "bends Sb₂O₉ groups"}, {"frequency_cm-1": 363, "symmetry": "E1u (⊥ c)", "relative_intensity": 79, "raman_active": false, "kinetic_energy": "O 67%, Sb 32%", "motion": "bends Sb₂O₉ groups"}, {"frequency_cm-1": 370, "symmetry": "B1g", "relative_intensity": null, "raman_active": false, "kinetic_energy": "O 94%", "motion": "bends Sb₂O₉ groups"}, {"frequency_cm-1": 386, "symmetry": "A1g", "relative_intensity": null, "raman_active": true, "kinetic_energy": "O 81%, Sb 17%", "motion": "bends Sb₂O₉ groups"}, {"frequency_cm-1": 388, "symmetry": "B2u", "relative_intensity": null, "raman_active": false, "kinetic_energy": "O 84%", "motion": "bends Sb₂O₉ groups"}, {"frequency_cm-1": 425, "symmetry": "E1u (⊥ c)", "relative_intensity": 5, "raman_active": false, "kinetic_energy": "O 100%"}, {"frequency_cm-1": 426, "symmetry": "E2g", "relative_intensity": null, "raman_active": true, "kinetic_energy": "O 99%"}, {"frequency_cm-1": 426, "symmetry": "E2u", "relative_intensity": null, "raman_active": false, "kinetic_energy": "O 97%", "motion": "stretches Sb–O antisymmetrically"}, {"frequency_cm-1": 427, "symmetry": "E1g", "relative_intensity": null, "raman_active": true, "kinetic_energy": "O 98%", "motion": "stretches Sb–O antisymmetrically"}, {"frequency_cm-1": 512, "symmetry": "A2u (∥ c)", "relative_intensity": 39, "raman_active": false, "kinetic_energy": "O 90%", "motion": "stretches Sb–O"}, {"frequency_cm-1": 559, "symmetry": "B2u", "relative_intensity": null, "raman_active": false, "kinetic_energy": "O 99%", "motion": "stretches Sb–O symmetrically"}, {"frequency_cm-1": 559, "symmetry": "A1g", "relative_intensity": null, "raman_active": true, "kinetic_energy": "O 99%", "motion": "stretches Sb–O symmetrically"}, {"frequency_cm-1": 572, "symmetry": "B1g", "relative_intensity": null, "raman_active": false, "kinetic_energy": "O 90%", "motion": "stretches Sb–O"}, {"frequency_cm-1": 674, "symmetry": "E1u (⊥ c)", "relative_intensity": 100, "raman_active": false, "kinetic_energy": "O 90%", "motion": "stretches Sb–O antisymmetrically"}, {"frequency_cm-1": 675, "symmetry": "E2u", "relative_intensity": null, "raman_active": false, "kinetic_energy": "O 90%", "motion": "stretches Sb–O antisymmetrically"}, {"frequency_cm-1": 682, "symmetry": "E2g", "relative_intensity": null, "raman_active": true, "kinetic_energy": "O 90%", "motion": "stretches Sb–O antisymmetrically"}, {"frequency_cm-1": 683, "symmetry": "E1g", "relative_intensity": null, "raman_active": true, "kinetic_energy": "O 91%", "motion": "stretches Sb–O antisymmetrically"}, {"frequency_cm-1": 724, "symmetry": "A2u (∥ c)", "relative_intensity": 20, "raman_active": false, "kinetic_energy": "O 98%", "motion": "stretches Sb–O symmetrically"}, {"frequency_cm-1": 757, "symmetry": "B2u", "relative_intensity": null, "raman_active": false, "kinetic_energy": "O 94%", "motion": "stretches Sb–O symmetrically"}, {"frequency_cm-1": 758, "symmetry": "B1g", "relative_intensity": null, "raman_active": false, "kinetic_energy": "O 96%", "motion": "stretches Sb–O symmetrically"}, {"frequency_cm-1": 763, "symmetry": "A1g", "relative_intensity": null, "raman_active": true, "kinetic_energy": "O 95%", "motion": "stretches Sb–O symmetrically"}]}}, "structure": {"cell": {"a": 6.022, "c": 16.862}, "sites": [["Ba", "2a", 0, 0, 0], ["Ba", "2b", 0, 0, 0.25], ["Ba", "4f", "1/3", "2/3", 0.1288], ["Sb", "4f", "1/3", "2/3", 0.6633], ["O", "6h", 0.5199, 0.0398, 0.25], ["O", "12k", 0.1712, 0.3424, 0.6104]], "relaxed_in": "r²SCAN", "starting_structure": "a calculated one from the Materials Project"}, "ground_state": {"method": "r²SCAN", "program": "dft", "energy_above_hull_meV_per_atom": 16, "magnetic_order": "none"}, "notes_on_the_results": {"notes": ["No line or strength counts as a value, since the structure is unstable.", "The Born charges, as means over directions and each element's atoms, are 2.77 for Ba, 4.05 for Sb and −2.13 for O. A line's dipole needn't follow from the mean Born charges, since their principal values run from 2.13 to 4.31 for Ba and from −2.80 to −1.63 for O.", "An imaginary frequency means that in r²SCAN the crystal would distort along that vibration. Moving the atoms along the vibration at 123i cm⁻¹ would lower the space group to P6_3/m.", "The remaining notes are on the crystal's structure and ground state.", "The crystal lies 16 meV per atom above another structure of this formula, one built by analogy with a form of Ba₄Ta₂O₉, in space group P6_3/m."]}, "run_times": {"this_property": ["r²SCAN DFPT Γ-point phonons, permittivity and Born charges with their ground state (30 atoms, 32 k-points, further k-points of its own for the field's response): 2.4 min on 16 vCPUs (Intel Xeon)."]}}